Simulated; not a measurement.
{"formula": "Sr3CaZn4", "space_group": "P4/mmm", "property": "relaxed structure and formation energy", "method": {"name": "r²SCAN", "program": "dft", "known_error": "On alloys and other crystals with few anions or none in our tests, it missed measured formation enthalpies by 0.05 eV per atom and volumes by 1.5% on average. Its competing phases and elements may have used any of our builds. Put on one zero, their energies agreed within 0.13 meV per atom in nine of ten, but about one magnetic run in fifty ended in another state."}, "notes": ["A learned potential took the relaxation's first steps, and DFT finished it. No distortion of lower symmetry was looked for, except any that an order of spins or orbitals brings, so the crystal may be unstable against one.", "The hull is built from a list of measured and predicted phases of these elements, in the same method. Most of those were relaxed by a learned potential and then loosely by DFT, which in a few left the potential's cell as it was.", "The states at the Fermi level are averaged over about 0.1 eV.", "A label such as Sr1 counts that element's sites, in the structure's order.", "The formation energy is relative to fcc Sr (ferromagnetic in r²SCAN, unlike the real metal; the moments lower that metal by about 8 meV per Sr atom), fcc Ca and hcp Zn.", "Our list of phases has no other structure of this formula, so none was compared."], "structure": {"cell": {"a": 3.845, "c": 15.183}, "sites": [["Sr", "1a", 0, 0, 0], ["Sr", "2g", 0, 0, 0.2573], ["Ca", "1b", 0, 0, 0.5], ["Zn", "2h", 0.5, 0.5, 0.1283], ["Zn", "2h", 0.5, 0.5, 0.393]], "relaxed_in": "r²SCAN", "before_relaxation": {"source": "a calculated one from the Alexandria database", "space_group": "P4/mmm", "cell": {"a": 3.882, "c": 15.115}, "sites": [["Sr", "1a", 0, 0, 0], ["Sr", "2g", 0, 0, 0.2586], ["Ca", "1b", 0, 0, 0.5], ["Zn", "2h", 0.5, 0.5, 0.1293], ["Zn", "2h", 0.5, 0.5, 0.3926]]}}, "values": {"formation_energy_eV_per_atom": -0.175, "energy_above_hull_meV_per_atom": 45, "cohesive_energy_eV_per_atom": 1.84, "band_gap_eV": 0.0, "states_at_fermi_level_per_eV_per_atom": 0.67, "unenhanced_sommerfeld_coefficient_mJ_per_K2_per_mol_of_atoms": 1.59, "density_g_per_cm3": 4.18, "volume_Å3_per_atom": 28.05, "magnetic_order": "none", "dimensions_of_bonding": 3, "is_polar": false, "nearest_neighbours_Å": {"Ca–Zn": 3.17, "Sr–Zn": 3.34}, "neighbours": {"Sr1": "8 Zn at 3.34 Å and 6 Sr (4 at 3.84 and 2 at 3.91 Å)", "Sr2": "8 Zn (4 at 3.35 and 4 at 3.41 Å), 1 Ca at 3.69 Å and 5 Sr (4 at 3.84 and 1 at 3.91 Å)", "Ca": "8 Zn at 3.17 Å and 2 Sr at 3.69 Å", "Zn1": "8 Sr (4 at 3.34 and 4 at 3.35 Å)", "Zn2": "4 Ca at 3.17 Å, 1 Zn at 3.25 Å and 4 Sr at 3.41 Å"}, "shortest_distances_of_other_pairs_Å": {"Ca–Ca": 3.84}, "lowest_mixture_of_other_formulas": [{"formula": "SrZn", "space_group": "Pnma", "share_of_atoms": 0.5, "formation_energy_eV_per_atom": -0.201, "structure_is_from": "the Materials Project"}, {"formula": "CaZn2", "space_group": "Imma", "share_of_atoms": 0.375, "formation_energy_eV_per_atom": -0.318, "structure_is_from": "the Materials Project"}, {"formula": "Sr", "share_of_atoms": 0.125}], "energy_above_that_mixture_meV_per_atom": 45}, "notes_on_the_results": {"notes": ["The relaxed crystal is itself among the listed phases, one from Alexandria.", "No lower state came from starting with parallel or opposed spins."]}, "run_times": {"relaxation_and_ground_state": ["The learned potential PET-MAD, first guess at the structure, which DFT may not use (8 atoms): 17 s on 4 vCPUs (AMD EPYC).", "r²SCAN single point, 10 runs (8 atoms): from 9 s (243 k-points, light settings) to 24 s (243 k-points, spin-polarised, light settings) on 4 vCPUs (AMD EPYC), summing to 2.6 min.", "r²SCAN single point, 2 runs (16 atoms, 100 k-points, spin-polarised, light settings): 8 to 10 s each on 16 vCPUs (AMD EPYC).", "r²SCAN relaxation (8 atoms, 196 k-points, 5 steps): 20 s on 4 vCPUs (AMD EPYC).", "r²SCAN single point with band energies (8 atoms, 196 k-points, bands at 111 k-points): 7 s on 16 vCPUs (AMD EPYC).", "Together these used 20 vCPU-minutes."]}}